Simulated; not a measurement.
{"formula": "K2ZnPt2O6", "space_group": "C2/m", "property": "relaxed structure and formation energy", "method": {"name": "r²SCAN", "program": "our DFT code", "known_error": "On oxides and halides in our tests, it missed measured formation enthalpies by 0.07 eV per atom and volumes by 1% on average. Its competing phases and elements may have used any of our builds. Put on one zero, their energies agreed within 0.13 meV per atom in nine of ten, but about one magnetic run in fifty ended in another state."}, "notes": ["A learned potential took the relaxation's first steps, and DFT finished it. No distortion of lower symmetry was looked for, except any that an order of spins or orbitals brings, so the crystal may be unstable against one.", "The values with spin–orbit coupling rest on a further run, with no atom moved. All the others leave it out. In our tests on six compounds, our DFT code and VASP differed by 0.01 eV per atom on average in the coupling's effect on the formation energy.", "The hull is built from a list of measured and predicted phases of these elements, in the same method. Most of those were relaxed by a learned potential and then loosely by DFT, which in a few left the potential's cell as it was.", "In our tests the cohesive energies of 22 transition metals missed by 0.4 eV per atom on average, and a compound carries its elements' errors in proportion.", "A label such as O1 counts that element's sites, in the structure's order.", "The formation energy is relative to bcc K, hcp Zn, fcc Pt and O₂ molecules.", "Our list of phases has no other structure of this formula, so none was compared.", "The gap of an oxide of Zn, Cd, In or tetravalent Sn in r²SCAN is often half the real one.", "With spin–orbit coupling a gap in r²SCAN is usually too narrow, so it needn't be nearer the real one than the gap without."], "structure": {"cell": {"a": 5.391, "b": 9.413, "c": 6.248, "beta": 106.1}, "sites": [["K", "4g", 0, 0.1636, 0], ["Zn", "2c", 0, 0, 0.5], ["Pt", "4h", 0, 0.334, 0.5], ["O", "4i", 0.2899, 0, 0.332], ["O", "8j", 0.2248, 0.1726, 0.6673]], "relaxed_in": "r²SCAN", "before_relaxation": {"source": "a calculated one from the Alexandria database", "space_group": "C2/m", "cell": {"a": 5.48, "b": 9.581, "c": 6.319, "beta": 106.17}, "sites": [["K", "4g", 0, 0.1636, 0], ["Zn", "2c", 0, 0, 0.5], ["Pt", "4h", 0, 0.334, 0.5], ["O", "4i", 0.2903, 0, 0.3333], ["O", "8j", 0.2249, 0.1736, 0.6671]]}}, "values": {"formation_energy_eV_per_atom": -1.228, "energy_above_hull_meV_per_atom": 0, "cohesive_energy_eV_per_atom": 4.1, "band_gap_eV": 2.4, "gap_is_direct": false, "least_direct_gap_eV": 2.47, "density_g_per_cm3": 6.87, "volume_Å3_per_atom": 13.85, "magnetic_order": "none", "formation_energy_with_spin_orbit_eV_per_atom": -1.243, "band_gap_with_spin_orbit_eV": 2.3, "least_direct_gap_with_spin_orbit_eV": 2.43, "dimensions_of_bonding": 3, "is_polar": false, "nearest_neighbours_Å": {"Pt–O": 2.04, "Zn–O": 2.11, "K–O": 2.68}, "neighbours": {"K": "6 O (4 at 2.68 and 2 at 2.70 Å)", "Zn": "6 O (2 at 2.11 and 4 at 2.12 Å) [ZnO₆ octahedron, angles 80 to 100°]", "Pt": "6 O at 2.04 Å [PtO₆ octahedron, angles 80 to 98°]", "O1": "2 Pt at 2.04 Å, 1 Zn at 2.11 Å and 2 K at 2.70 Å", "O2": "2 Pt at 2.04 Å, 1 Zn at 2.12 Å and 2 K at 2.68 Å"}, "shortest_distances_of_other_pairs_Å": {"K–K": 3.08, "Zn–Pt": 3.12, "Pt–Pt": 3.12, "K–Zn": 3.48, "K–Pt": 3.51}, "lowest_mixture_of_other_formulas": [{"formula": "K2Pt3O7", "space_group": "Pnma", "share_of_atoms": 0.545, "formation_energy_eV_per_atom": -1.0, "structure_is_by_analogy": true}, {"formula": "K2PtO3", "space_group": "P6_3/mcm", "share_of_atoms": 0.273, "formation_energy_eV_per_atom": -1.233, "structure_is_by_analogy": true}, {"formula": "ZnO", "space_group": "P6_3mc", "share_of_atoms": 0.182, "formation_energy_eV_per_atom": -1.636, "structure_is_from": "the Materials Project"}], "energy_above_that_mixture_meV_per_atom": -48}, "notes_on_the_results": {"notes": ["Through its 6 O, Zn shares edges with 6 Pt. Through its 6 O, Pt shares edges with 3 Zn and 3 Pt. That count leaves out K.", "The relaxed crystal is itself among the listed phases, one from Alexandria.", "No moments survive from a start with parallel spins.", "The band gap is indirect, from the zone-boundary point k = (0, 1, 0) to a point near k = (0.7, 0, −0.29). The least direct gap lies at a point near k = (0.27, 1, 0.26). Here k is in the reciprocal axes of the conventional cell."]}, "run_times": {"relaxation_and_ground_state": ["The learned potential PET-MAD, first guess at the structure, which DFT may not use (11 atoms): 13 s on 4 vCPUs (AMD EPYC).", "Our DFT code, r²SCAN single point, 3 runs (11 atoms): from 6 s (45 k-points) to 15 s (240 k-points) on 4 vCPUs (Intel Xeon), summing to 34 s.", "Our DFT code, r²SCAN relaxation (11 atoms, 80 k-points, 6 steps): 16 s on 4 vCPUs (Intel Xeon).", "Our DFT code, r²SCAN single point with band energies (11 atoms, 80 k-points, bands at 115 k-points): 11 s on 16 vCPUs (Intel Xeon).", "Our DFT code, r²SCAN single point with band energies, 2 runs (11 atoms, 80 k-points): 9 s (bands at 16 k-points) and 10 s (bands at 17 k-points) on 4 vCPUs (Intel Xeon).", "Our DFT code, r²SCAN+SOC single point with band energies, 2 runs (11 atoms, 45 k-points): 7 s (bands at 14 k-points) and 8 s (with a search for the band edges over many further k-points) on 16 vCPUs (AMD EPYC).", "Together these used 12 vCPU-minutes."]}}